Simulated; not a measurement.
{"formula": "Ti4Pd3Zn2", "space_group": "P-3m1", "property": "plasma frequency and Fermi velocity", "method": {"name": "r²SCAN", "program": "The DFT code and BoltzTraP2 26.3.1", "known_error": "In our tests on 28 metals, its plasma frequencies missed the measured ones by 13% in the median and were mostly too high, most of all in the magnets Fe and FeSn, at 1.7 and 2.6 times the measured."}, "notes": ["BoltzTraP2 interpolated the bands from 415 irreducible k-points. The sums over the Fermi surface are at 300 K, without spin–orbit coupling. The plasma frequency is Drude's, unscreened. All electrons are taken to have one mean free path λ, which isn't calculated. Correlations that make electrons heavier are left out.", "These are the figures of the magnetic order that is given, and can change much with that order.", "The remaining notes are on the crystal's structure and ground state.", "r²SCAN can give a metal moments that are too large, or that the real one lacks, and can choose the wrong order."], "values": {"plasma_frequency_eV": 2.57, "rms_fermi_velocity_1e5_m_per_s": 2.8, "resistivity_times_mean_free_path_1e-16_ohm_m2": 22.6, "lowest_plasma_frequency_eV": 2.29, "highest_plasma_frequency_eV": 3.04, "resistivity_times_mean_free_path_along_best_axis_1e-16_ohm_m2": 17.9, "resistivity_times_mean_free_path_along_worst_axis_1e-16_ohm_m2": 26.0, "spin_polarisation_of_current_percent": -28}, "structure": {"cell": {"a": 4.483, "c": 7.994}, "sites": [["Ti", "2c", 0, 0, 0.3332], ["Ti", "2d", "1/3", "2/3", 0.0964], ["Pd", "1a", 0, 0, 0], ["Pd", "2d", "1/3", "2/3", 0.4179], ["Zn", "2d", "1/3", "2/3", 0.7493]], "relaxed_in": "r²SCAN", "starting_structure": "a calculated one from the Alexandria database"}, "ground_state": {"method": "r²SCAN", "program": "dft", "energy_above_hull_meV_per_atom": 89, "magnetic_order": "ferromagnetic"}, "notes_on_the_results": {"notes": ["The plasma frequency is 2.29 eV in the ab plane and 3.04 along c, with a root mean square of 2.57.", "The resistivity times λ is 26.0 × 10⁻¹⁶ Ω m² in the ab plane and 17.9 along c, with a harmonic mean of 22.6.", "The mean plasma frequency is 1.54 eV for the majority spin and 2.06 eV for the minority spin, which add in squares. In these sums the two spins have 0.25 and 0.25 states per eV and atom, with root-mean-square velocities of 2.38 and 3.15 × 10⁵ m/s. With one relaxation time, the current's spin polarisation is 28%, in favour of the minority spin."]}, "run_times": {"this_property": ["r²SCAN single point with band energies, 5 runs (9 atoms, 1,152 k-points, spin-polarised): from 28 s (bands at 76 k-points) to 48 s (bands at 202 k-points) on 16 vCPUs (Intel Xeon), summing to 3.3 min.", "BoltzTraP2, band interpolation and Boltzmann transport, 3 runs (9 atoms, 14 bands): from 6 s (76 irreducible k-points) to 8 s (415 irreducible k-points) on 4 vCPUs (AMD EPYC), summing to 21 s.", "Together these used 54 vCPU-minutes."]}}